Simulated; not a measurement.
{"formula": "FeCoP", "space_group": "Pnma", "property": "band gap", "method": {"name": "HSE06, without phonons or spin–orbit coupling", "program": "dft", "known_error": "In our tests HSE06 closed several narrow gaps, of up to 0.3 eV, and an optical one of 0.75 eV. A zero can also be false where the real crystal has a lower symmetry."}, "notes": ["The run keeps the crystal's symmetry, so it could miss a gap that needs orbitals or charges to order.", "The remaining notes are on the crystal's structure and ground state.", "r²SCAN can give a metal moments that are too large, or that the real one lacks, and can choose the wrong order."], "values": {"band_gap_eV": 0.0}, "structure": {"cell": {"a": 5.76, "b": 3.473, "c": 6.454}, "sites": [["Fe", "4c", 0.035, 0.25, 0.1608], ["Co", "4c", 0.1389, 0.25, 0.5655], ["P", "4c", 0.2613, 0.25, 0.8775]], "relaxed_in": "r²SCAN", "starting_structure": "a calculated one from the Materials Project"}, "ground_state": {"method": "r²SCAN", "program": "dft", "energy_above_hull_meV_per_atom": 0, "band_gap_eV": 0.0, "magnetic_order": "ferromagnetic"}, "notes_on_the_results": {"notes": ["Neither spin has a gap at the Fermi level in HSE06."]}, "run_times": {"this_property": ["HSE06 single point with band energies (12 atoms, 128 k-points, bands at 8 k-points, spin-polarised): 5.8 min on 16 vCPUs (AMD EPYC).", "HSE06 single point (12 atoms, 128 k-points, spin-polarised): 2.5 min on 16 vCPUs (AMD EPYC).", "Together these used 2.2 vCPU-hours."]}}